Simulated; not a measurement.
{"formula": "Nd10S19", "space_group": "P4_2/n", "property": "point defect", "of": {"defect": "S vacancy", "site": ["S", "8g", 0.0779, 0.612, 0.7501]}, "method": {"name": "DD-RSH-CAM supercell at one k-point, with the atoms held where r²SCAN left them after a search in PBEsol, and corrected for its size", "program": "VASP 6.6.1, with our DFT code for the band gap and the permittivities, and pydefect 0.10.1 for the correction", "known_error": "Seven anion vacancies' levels were 0.2 eV from measured ones on average."}, "notes": ["The remaining notes are on the crystal's structure and ground state.", "Nd is calculated as trivalent, with its 4f electrons held in the core, so their moment and levels are left out. Its PAW file is pslibrary's, regenerated with an added f projector that was set by agreement with VASP."], "caution": "Some of these results are doubtful; see the notes after them.", "structure": {"origin_choice": 2, "cell": {"a": 8.967, "c": 16.221}, "sites": [["Nd", "4e", 0.75, 0.25, 0.1142], ["Nd", "8g", 0.0408, 0.1517, 0.3774], ["Nd", "8g", 0.0557, 0.1455, 0.8973], ["S", "2a", 0.25, 0.25, 0.25], ["S", "4e", 0.75, 0.25, 0.4342], ["S", "8g", 0.0298, 0.6978, 0.2509], ["S", "8g", 0.049, 0.1517, 0.0737], ["S", "8g", 0.0532, 0.1482, 0.5619], ["S", "8g", 0.0779, 0.612, 0.7501]], "relaxed_in": "r²SCAN", "starting_structure": "a calculated one from the Materials Project"}, "values": {"host_band_gap_eV": 1.32, "stable_charges": [0], "further_charges_may_be_stable": true, "transition_levels": []}, "ground_state": {"method": "r²SCAN", "program": "our DFT code", "energy_above_hull_meV_per_atom": 0, "magnetic_order_without_4f_moments": "none"}, "notes_on_the_results": {"notes": ["Charges from +2 to −2 were calculated, in a supercell of 116 atoms whose images lie 12.7 Å apart. There, at one mean-value k-point, away from Γ, VASP relaxed nine defect structures with PBEsol, and then, with r²SCAN, the best at each charge that the defect held. A relaxation stops, often at its first step in the second functional, once it is predicted to gain under 4 meV more in the first or 8 meV in the second, and that gain is counted. One that runs out of steps may have up to 50 meV left. The size correction (after Kumagai and Oba) uses a static permittivity of 15.8 to 18.9 by axis. Of three sites it is on the one that is lowest at a charge of 0, by 1.23 and 2.22 eV in PBEsol. Its other charges were started only there, and on another site its levels may differ. Of the six sites that S has, only three were calculated.", "VASP then ran DD-RSH-CAM on one of the defect's structures and on the perfect cell, with the atoms held. Those are the states that were stable in r²SCAN or might become so, and the hybrid hasn't tested any other charge. The valence-band top is the perfect cell's highest level, moved by r²SCAN's step from its k-point to the true top, and the gap of 1.3 eV is DD-RSH-CAM's by our DFT code. The 4f electrons of Nd are held in the core, so any band edge, level or trapping that they would bring is left out. DD-RSH-CAM's share of exact exchange falls from 100% at short range to 13% at long range, which is the inverse of the crystal's electronic permittivity, and is half way between at 0.4 Å.", "The defect seems to be neutral at every Fermi level, with no level found in the gap. No positive state was found to be stable in the gap. No negative state was found to be stable in the gap.", "Counting from the valence-band top, the study from r²SCAN's energies, in HSE06's gap of 1.2 eV, has no level in the gap.", "At a charge of 0, its nearest S (at first 2.14 Å away) moves about 0.2 Å inwards.", "The study in r²SCAN has these doubts, which the hybrid hasn't tested. A separate search, for the crystal's doping limits, found this defect lower, with a formation energy at the valence-band top of 0.47 eV at a charge of +2, though perhaps on another site. So a stable charge or a level may be missing or wrong here.", "The remaining notes are on the crystal's structure and ground state.", "At its size, the gap in r²SCAN is typically 20 to 40% too narrow, by our tests, and can be under half the real one."]}, "run_times": {"this_property": ["Our DFT code, r²SCAN DFPT permittivity and Born charges with their ground state (58 atoms, 36 k-points, 144-point k-mesh for the field's response in a reduced basis): 14 min on 32 vCPUs (AMD EPYC).", "Our DFT code, RPA@r²SCAN dielectric matrix at one q-point with its ground state (58 atoms, 1 k-point, 5,441 empty bands, 100 eV screening cutoff): 8.9 min on 16 vCPUs (AMD EPYC).", "Our DFT code, DD-RSH-CAM single point (58 atoms, 4 k-points): 4.1 min on 32 vCPUs (Intel Xeon).", "Our DFT code, r²SCAN single point (58 atoms, 8 k-points): 35 s on 4 vCPUs (AMD EPYC).", "Our DFT code, HSE06 single point (58 atoms, 4 k-points): 3.5 min on 32 vCPUs (AMD EPYC).", "Our DFT code, r²SCAN single point with band energies (58 atoms, 18 k-points, bands at 4 k-points): 19 s on 16 vCPUs (AMD EPYC).", "Our DFT code, r²SCAN DFPT Γ-point phonons, permittivity and Born charges with their ground state (58 atoms, 36 k-points, 144-point k-mesh for the field's response in a reduced basis): 18 min on one H100 GPU.", "pydefect, finite-size charge corrections, 6 runs: 2 to 4 s each on 4 vCPUs (AMD EPYC), summing to 18 s.", "Its runs, timed or not, include those on the perfect crystal, and the semilocal search for the defect's structures."]}}